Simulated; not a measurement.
{"title": "Ge₂H₆(g) + H* → GeH₃* + GeH₄(g), at a surface Si atom on H-covered Si(111)", "sort": "exchange with a surface group", "process": "epitaxy on Si from the vapour, or its doping, pretreatment or contamination", "equation": "Ge₂H₆(g) + H* → GeH₃* + GeH₄(g)", "surface": "H-covered Si(111): unreconstructed. Each dangling bond bears H. The site is a surface Si atom. In the equation, * marks a group on the surface.", "molecules": ["digermane"], "series": [{"series": "exchange with a surface group, as the face changes (reaction: Ge₂H₆(g) + H* → GeH₃* + GeH₄(g); crystal: Si; cover of the other sites: H)", "what_changes": "the face", "here": "(111), at a surface Si atom"}, {"series": "exchange with a surface group, as the reaction changes (crystal: Si; face: (111); cover of the other sites: H; at a surface Si atom)", "what_changes": "the reaction", "here": "Ge₂H₆(g) + H* → GeH₃* + GeH₄(g)"}, {"series": "exchange with a surface group, as the crystal changes (reaction: Ge₂H₆(g) + H* → GeH₃* + GeH₄(g); face: (111); cover of the other sites: H)", "what_changes": "the crystal", "here": "Si, at a surface Si atom"}], "method": {"slab": "The slab has 8 atomic layers, and was built at the bulk's r²SCAN+rVV10 lattice constants. Its lowest two layers are held, as is the underside's ending of H. The top's reconstruction and cover were chosen, and weren't tested against others. For this record DFT relaxed all but the 27 held atoms of the slab's 90 (Si₇₂H₁₈), in a periodic cell of 11.53 by 11.53 Å at 120° (1.15 nm²) that is 32.5 Å high.", "dft": "Plane-wave PAW DFT in our DFT code, with a cutoff of 510 eV (around which the plane waves fade out), a 2×2 mesh of k-points shifted from Γ by 0.5 and 0.5 of a step, Gaussian smearing of 0.02 eV and a dipole correction. Each gas is one molecule in a box, at the same cutoff. Structures were converged on r²SCAN+rVV10's own forces, to 0.03 eV/Å unless a doubt says otherwise, by our optimiser, in which a learned potential only chooses the next point. Each energy is then a single point with a search for lower electronic states, magnetic ones included. The values in HSE06-D3(BJ), rev-vdW-DF2, RPBE and ωB97M-V are such single points on r²SCAN+rVV10's structures, and not those methods' own minima or saddles. RPBE has no dispersion term, so can put a state that dispersion binds, as it does a large adsorbed molecule, far too high.", "search": "Paths were searched with the potential PET-MAD (PET-MAD-S 1.6, learned from r²SCAN without spin), with D3(BJ) added. From 2 choices of reacting atoms it relaxed 112 poses with the bonds half made, tried to climb from 16 of them to saddles, and drove the bonds from 10 other starts, and found 11 paths, repeats included. The choices were of these sorts: the two bonds swap partners; the molecule's Ge atom gives one of its own H atoms to the leaving group, and takes the surface's. 6 of the lowest paths were then tried in DFT. The record gives one that runs downhill from the gas if there is one, and otherwise the lowest, preferring those without side reactions. Each saddle has a negative curvature in DFT, and was followed down on both sides. A lower path, or another reaction altogether, may exist. Any barrier between the gas and the path's start wasn't searched for in DFT.", "clusters": "A value “on a cluster” is the slab's in ωB97M-V, plus the named method's less ωB97M-V's on H16Ge2Si4, which is cut from each structure around the reacting atoms, with H on its 9 cut bonds. A gas is its own cluster. Those runs are our DFT code's, all-electron and scalar-relativistic, with the functionals in x2c-TZVPPall with added diffuse functions, and with no counterpoise correction. CCSD(T) is on restricted Hartree–Fock orbitals, with a frozen core and frozen natural orbitals, in x2c-TZVPPall, and MP2 adds the step to x2c-QZVPPall with diffuse functions, without extrapolating. Whatever the cluster leaves out, such as most of a molecule's binding by dispersion, stays the hybrid's. As a test of the cut, the change from r²SCAN+rVV10 to ωB97M-V in the reaction energy differs by 0.06 eV between cluster and slab, or 33% of that value.", "zero_point_terms": "They are harmonic, from the vibrations of 13 atoms at and around the reacting bonds, with all the others held. Each is for r²SCAN+rVV10's own states, and needn't suit a method whose value is between others.", "warnings": "The optimiser's points go through the program's interface for dynamics, which can warn of a trajectory's energy whenever the search jumps to an unrelated structure. A real change of electronic state at a given structure shows against its single point, and is then listed as a doubt."}, "known_errors": ["This sort of step hasn't been checked against measurements. Where 17 of our saddles' energies from the gas were set against experiments, mostly for small molecules on silicon and metals, r²SCAN+rVV10 was off by 0.38 eV on average (70% of their mean size), and too low in 16. On the same structures the error was 0.30 eV (55%) in rev-vdW-DF2, 0.28 eV (51%) in RPBE.", "In 94 random steps of this kind, a second search with two to four times the tries found a path more than 0.1 eV lower, or one with no barrier, in 6, where barriers averaged 1.0 eV. Six slower ones hadn't ended, and neither search can find a mechanism that wasn't among its routes.", "On our structures, mostly of non-metals, VASP's single points repeated 133 of r²SCAN+rVV10's barriers to 0.008 eV on average (1% of their mean size), and 159 reaction energies to 0.012 eV (1%). A finer k-mesh moved such values by under 0.01 eV on average (under 1%), and by 0.17 eV at most.", "Energies are electronic ones, extrapolated to no smearing, with no zero-point, thermal or entropy terms and no spin–orbit coupling. They hold for this slab and coverage, and the slab's size wasn't varied for this case."], "doubts": ["Some of these results are doubtful; see the notes after them."], "reacting_bonds": {"site_and_mechanism": "the molecule's Ge atom gives one of its own H atoms to the leaving group, and takes the surface's", "bonds_to_form": ["Ge91–Si5", "Ge91–H89", "H96–Ge92"], "bonds_to_break": ["Ge91–Ge92", "Ge91–H96", "Si5–H89"]}, "outcome": "Two saddles were found on the path.", "values": [{"quantity": "barrier, for a part of the step", "definition": "The energy of saddle 1 less that of the path's start. It's the path's largest rise from a minimum to a later saddle. In RPBE, another of the path's saddles or minima gives a larger value, which is the one given.", "eV": {"r²SCAN+rVV10": 1.51, "CCSD(T) on a cluster": 1.66, "HSE06-D3(BJ)": 1.55, "rev-vdW-DF2": 1.36, "RPBE": 1.47, "ωB97M-V": 1.62}, "agreement": "The slab's 4 methods with dispersion span 0.26 eV, or 17% of r²SCAN+rVV10's value.", "zero_point_term_to_add_eV": {"r²SCAN+rVV10": -0.08}}, {"quantity": "saddle's energy from the gas, for a part of the step", "definition": "The energy of saddle 1 less that of the reactants apart. It's negative where the saddle lies below the gas's level. In RPBE, another of the path's saddles or minima gives a larger value, which is the one given.", "eV": {"r²SCAN+rVV10": 1.3, "CCSD(T) on a cluster": 1.38, "HSE06-D3(BJ)": 1.19, "rev-vdW-DF2": 1.13, "RPBE": 1.61, "ωB97M-V": 1.34}, "agreement": "The slab's 4 methods with dispersion agree on the sign, and span 0.21 eV, or 16% of r²SCAN+rVV10's value. RPBE, without dispersion, has the same sign as r²SCAN+rVV10.", "zero_point_term_to_add_eV": {"r²SCAN+rVV10": -0.06}}, {"quantity": "reverse barrier, for a part of the step", "definition": "The energy of saddle 1 less that of the path's end. It's the largest such rise on the way back from the path's end. In RPBE, another of the path's saddles or minima gives a larger value, which is the one given.", "eV": {"r²SCAN+rVV10": 1.62, "CCSD(T) on a cluster": 1.8, "HSE06-D3(BJ)": 1.73, "rev-vdW-DF2": 1.47, "RPBE": 1.42, "ωB97M-V": 1.75}, "agreement": "The slab's 4 methods with dispersion span 0.28 eV, or 17% of r²SCAN+rVV10's value.", "zero_point_term_to_add_eV": {"r²SCAN+rVV10": -0.07}}, {"quantity": "largest rise", "definition": "Each method's own largest rise from one state to a later one, between the reactants and the products, among the states that it calculated. In r²SCAN+rVV10 it's from the path's start to saddle 1.", "eV": {"r²SCAN+rVV10": 1.51, "CCSD(T) on a cluster": 1.66, "HSE06-D3(BJ)": 1.55, "rev-vdW-DF2": 1.36, "RPBE": 1.61, "ωB97M-V": 1.62}, "agreement": "The slab's 4 methods with dispersion span 0.26 eV, or 17% of r²SCAN+rVV10's value.", "zero_point_term_to_add_eV": {"r²SCAN+rVV10": -0.08}}, {"quantity": "adsorption energy", "definition": "The energy of the path's start less that of the reactants apart. It's negative where the gas binds, before it reacts. Only places near the reacting sites were searched.", "eV": {"r²SCAN+rVV10": -0.2, "CCSD(T) on a cluster": -0.28, "HSE06-D3(BJ)": -0.36, "rev-vdW-DF2": -0.23, "RPBE": 0.14, "ωB97M-V": -0.28}, "agreement": "The slab's 4 methods with dispersion agree on the sign, and span 0.16 eV, or 80% of r²SCAN+rVV10's value. RPBE, without dispersion, has the opposite sign to r²SCAN+rVV10.", "zero_point_term_to_add_eV": {"r²SCAN+rVV10": 0.01}}, {"quantity": "reaction energy", "definition": "The energy of the products apart less that of the reactants apart. It's negative where the step releases energy. The surface after was relaxed from this path's end, and may not be in its lowest form.", "eV": {"r²SCAN+rVV10": -0.17, "CCSD(T) on a cluster": -0.21, "HSE06-D3(BJ)": -0.29, "rev-vdW-DF2": -0.18, "RPBE": 0.07, "ωB97M-V": -0.2}, "agreement": "The slab's 4 methods with dispersion agree on the sign, and span 0.12 eV, or 71% of r²SCAN+rVV10's value. RPBE, without dispersion, has the opposite sign to r²SCAN+rVV10.", "zero_point_term_to_add_eV": {"r²SCAN+rVV10": -0.02}}, {"quantity": "reaction energy before anything leaves", "definition": "The energy of the path's end less that of the reactants apart.", "eV": {"r²SCAN+rVV10": -0.32, "CCSD(T) on a cluster": -0.42, "HSE06-D3(BJ)": -0.54, "rev-vdW-DF2": -0.35, "RPBE": 0.19, "ωB97M-V": -0.41}, "agreement": "The slab's 4 methods with dispersion agree on the sign, and span 0.22 eV, or 69% of r²SCAN+rVV10's value. RPBE, without dispersion, has the opposite sign to r²SCAN+rVV10.", "zero_point_term_to_add_eV": {"r²SCAN+rVV10": 0.01}}, {"quantity": "desorption energy of what leaves", "definition": "The energy of the products apart less that of the path's end. It includes the surface's relaxation afterwards, and no barrier to it was searched for.", "eV": {"r²SCAN+rVV10": 0.15, "CCSD(T) on a cluster": 0.21, "HSE06-D3(BJ)": 0.25, "rev-vdW-DF2": 0.17, "RPBE": -0.12, "ωB97M-V": 0.21}, "agreement": "The slab's 4 methods with dispersion agree on the sign, and span 0.10 eV, or 67% of r²SCAN+rVV10's value. RPBE, without dispersion, has the opposite sign to r²SCAN+rVV10.", "zero_point_term_to_add_eV": {"r²SCAN+rVV10": -0.03}}], "notes": ["Where two minima follow each other on the path, the saddle between them wasn't located. They can differ in conformation or in bonding.", "No rate is given, since the barrier or the vibrations that were calculated don't support one."], "states": {"about": "All of these are r²SCAN+rVV10's, unless a key names another method. An atom's number is its place in the cell, and a bonded neighbour is any atom within about 1.3 times the sum of the covalent radii, which at a saddle can be a mere contact. Energies count from the surface before the step, with any arriving gas far away. An imaginary wavenumber is from DFT's curvature along a direction that the optimiser's model gave, so its size is a lower limit. Stiff vibrations are the harmonic ones above 1300 cm⁻¹, of the atoms around the reacting bonds alone. Bader's charges are left out where their basins were doubtful, and on a slab with covalent bonds between like atoms, where their signs can mislead. Löwdin's are on another scale, and are too positive by the electrons that their orbitals miss, as their mean shows. A slab's gap and edges are those of the whole thin slab at its k-points, surface states and underside included, so they aren't the material's own. Those points omit Γ, so they can overstate even the slab's gap, and serve only to compare states. Where a molecule has no bound empty level, its LUMO is a state of its box. The dipole is the whole cell's, and is positive where its positive end is on top.", "in_order": [{"state": "the surface before the step", "is": "a minimum", "lengths_Å": {"Si5–H89": 1.5}, "stiff_vibrations_per_cm": [2144], "bonded_neighbours_Å": {"Si5": "H89 1.50, Si18 2.35, Si17 2.35, Si14 2.35", "H89": "Si5 1.50"}, "loewdin_charges_e": {"Si5": 0.15, "H89": -0.05, "mean of all atoms": 0.04}, "gap_eV": {"r²SCAN+rVV10": 1.26, "HSE06-D3(BJ)": 1.67}, "band_edges_from_the_vacuum_eV": {"r²SCAN+rVV10": {"highest_filled": -4.99, "lowest_empty": -3.74}, "HSE06-D3(BJ)": {"highest_filled": -5.22, "lowest_empty": -3.54}}, "dipole_e_Å": 0.0}, {"state": "the arriving gas", "is": "a molecule of Ge₂H₆", "lengths_Å": {"H96–Ge92": 3.26, "Ge91–Ge92": 2.4, "Ge91–H96": 1.52}, "stiff_vibrations_per_cm": [2136, 2141, 2145, 2146, 2155, 2156], "bonded_neighbours_Å": {"Ge91": "H98 1.52, H97 1.52, H96 1.52, Ge92 2.40", "Ge92": "H94 1.52, H95 1.52, H93 1.52, Ge91 2.40", "H96": "Ge91 1.52"}, "loewdin_charges_e": {"Ge91": 0.28, "Ge92": 0.28, "H96": -0.04, "mean of all atoms": 0.04}, "homo_lumo_gap_eV": {"r²SCAN+rVV10": 6.99, "HSE06-D3(BJ)": 7.16}}, {"state": "the path's start", "is": "a minimum", "energy_eV": -0.2, "lengths_Å": {"Ge91–Si5": 6.65, "Ge91–H89": 5.81, "H96–Ge92": 3.28, "Ge91–Ge92": 2.4, "Ge91–H96": 1.52, "Si5–H89": 1.5}, "stiff_vibrations_per_cm": [2127, 2134, 2139, 2141, 2144, 2149, 2153], "bonded_neighbours_Å": {"Si5": "H89 1.50, Si18 2.35, Si14 2.35, Si17 2.35", "H89": "Si5 1.50", "Ge91": "H96 1.52, H97 1.53, H98 1.53, Ge92 2.40", "Ge92": "H95 1.52, H93 1.52, H94 1.53, Ge91 2.40", "H96": "Ge91 1.52"}, "loewdin_charges_e": {"Si5": 0.15, "H89": -0.05, "Ge91": 0.27, "Ge92": 0.26, "H96": -0.05, "mean of all atoms": 0.04}, "gap_eV": {"r²SCAN+rVV10": 1.26, "HSE06-D3(BJ)": 1.67}, "dipole_e_Å": 0.0}, {"state": "saddle 1", "is": "a saddle", "energy_eV": 1.3, "lengths_Å": {"Ge91–Si5": 4.98, "Ge91–H89": 3.89, "H96–Ge92": 2.05, "Ge91–Ge92": 2.66, "Ge91–H96": 1.59, "Si5–H89": 1.5}, "angles_deg": {"Ge92–Ge91–Si5": 129, "H96–Ge91–Si5": 88, "H89–Si5–Ge91": 37, "Ge92–Ge91–H89": 141, "H96–Ge91–H89": 101, "Si5–H89–Ge91": 130, "Ge91–Ge92–H96": 37, "Ge91–H96–Ge92": 93}, "imaginary_wavenumber_per_cm": 101, "stiff_vibrations_per_cm": [1897, 1955, 1969, 2121, 2142, 2144, 2148], "bonded_neighbours_Å": {"Si5": "H89 1.50, Si14 2.35, Si18 2.35, Si17 2.35", "H89": "Si5 1.50", "Ge91": "H97 1.57, H98 1.57, H96 1.59, Ge92 2.66", "Ge92": "H94 1.52, H95 1.53, H93 1.53, Ge91 2.66", "H96": "Ge91 1.59"}, "loewdin_charges_e": {"Si5": 0.15, "H89": -0.05, "Ge91": 0.05, "Ge92": 0.48, "H96": -0.03, "mean of all atoms": 0.04}, "gap_eV": {"r²SCAN+rVV10": 1.26, "HSE06-D3(BJ)": 1.67}, "dipole_e_Å": 0.01}, {"state": "intermediate 1", "is": "a minimum", "energy_eV": 1.27, "lengths_Å": {"Ge91–Si5": 4.5, "Ge91–H89": 3.35, "H96–Ge92": 1.65, "Ge91–Ge92": 2.97, "Ge91–H96": 1.74, "Si5–H89": 1.49}}, {"state": "intermediate 2", "is": "a minimum", "energy_eV": 1.08, "lengths_Å": {"Ge91–Si5": 2.56, "Ge91–H89": 1.8, "H96–Ge92": 1.52, "Ge91–Ge92": 4.1, "Ge91–H96": 3.55, "Si5–H89": 1.62}}, {"state": "saddle 2", "is": "a saddle", "energy_eV": 1.13, "lengths_Å": {"Ge91–Si5": 2.43, "Ge91–H89": 1.71, "H96–Ge92": 1.52, "Ge91–Ge92": 4.54, "Ge91–H96": 3.74, "Si5–H89": 1.8}, "angles_deg": {"Ge92–Ge91–Si5": 125, "H96–Ge91–Si5": 115, "H89–Si5–Ge91": 45, "Ge92–Ge91–H89": 154, "H96–Ge91–H89": 159, "Si5–H89–Ge91": 87, "Ge91–Ge92–H96": 50, "Ge91–H96–Ge92": 112}, "imaginary_wavenumber_per_cm": 263, "stiff_vibrations_per_cm": [1512, 2033, 2064, 2154, 2164, 2167, 2167], "bonded_neighbours_Å": {"Si5": "H89 1.80, Si14 2.34, Si18 2.35, Si17 2.37, Ge91 2.43", "H89": "Ge91 1.71, Si5 1.80", "Ge91": "H97 1.54, H98 1.54, H89 1.71, Si5 2.43", "Ge92": "H95 1.52, H96 1.52, H93 1.52, H94 1.52", "H96": "Ge92 1.52"}, "loewdin_charges_e": {"Si5": 0.2, "H89": 0.02, "Ge91": 0.03, "Ge92": 0.36, "H96": -0.06, "mean of all atoms": 0.04}, "gap_eV": {"r²SCAN+rVV10": 1.26, "HSE06-D3(BJ)": 1.68}, "dipole_e_Å": -0.04}, {"state": "the path's end", "is": "a minimum", "energy_eV": -0.32, "lengths_Å": {"Ge91–Si5": 2.38, "Ge91–H89": 1.53, "H96–Ge92": 1.52, "Ge91–Ge92": 5.11, "Ge91–H96": 4.38, "Si5–H89": 3.25}, "stiff_vibrations_per_cm": [2120, 2132, 2136, 2155, 2167, 2167, 2168], "bonded_neighbours_Å": {"Si5": "Si18 2.35, Si14 2.35, Si17 2.35, Ge91 2.38", "H89": "Ge91 1.53", "Ge91": "H89 1.53, H97 1.53, H98 1.53, Si5 2.38", "Ge92": "H94 1.52, H95 1.52, H96 1.52, H93 1.52", "H96": "Ge92 1.52"}, "loewdin_charges_e": {"Si5": 0.05, "H89": -0.03, "Ge91": 0.24, "Ge92": 0.36, "H96": -0.06, "mean of all atoms": 0.04}, "gap_eV": {"r²SCAN+rVV10": 1.26, "HSE06-D3(BJ)": 1.68}, "dipole_e_Å": 0.0}, {"state": "the surface after the step", "is": "a minimum", "lengths_Å": {"Ge91–Si5": 2.38, "Ge91–H89": 1.53, "Si5–H89": 3.25}, "stiff_vibrations_per_cm": [2123, 2135, 2137], "bonded_neighbours_Å": {"Si5": "Si14 2.35, Si18 2.35, Si17 2.35, Ge91 2.38", "H89": "Ge91 1.53", "Ge91": "H98 1.53, H97 1.53, H89 1.53, Si5 2.38"}, "loewdin_charges_e": {"Si5": 0.05, "H89": -0.03, "Ge91": 0.24, "mean of all atoms": 0.04}, "gap_eV": {"r²SCAN+rVV10": 1.26, "HSE06-D3(BJ)": 1.68}, "band_edges_from_the_vacuum_eV": {"r²SCAN+rVV10": {"highest_filled": -4.99, "lowest_empty": -3.74}, "HSE06-D3(BJ)": {"highest_filled": -5.23, "lowest_empty": -3.55}}, "dipole_e_Å": 0.0}, {"state": "the leaving gas", "is": "a molecule of GeH₄", "lengths_Å": {"H96–Ge92": 1.52}, "stiff_vibrations_per_cm": [2165, 2175, 2175, 2176], "bonded_neighbours_Å": {"Ge92": "H94 1.52, H96 1.52, H95 1.52, H93 1.52", "H96": "Ge92 1.52"}, "loewdin_charges_e": {"Ge92": 0.39, "H96": -0.04, "mean of all atoms": 0.04}, "homo_lumo_gap_eV": {"r²SCAN+rVV10": 8.5, "HSE06-D3(BJ)": 8.66}}]}, "structures": {"about": "Positions in Å of the reacting groups and the atoms that hold them, with the vacuum along +z. The slab is periodic in its plane, so two bonded atoms may be printed a cell apart. The minima and saddles are r²SCAN+rVV10's.", "the path's start": "Si5 1.93 5.55 17.66; Si14 1.92 3.33 16.90; Si17 0.00 6.65 16.90; Si18 3.85 6.66 16.90; H89 1.93 5.55 19.16; Ge91 5.98 2.47 21.95; Ge92 7.76 0.87 21.78; H93 9.09 1.56 21.52; H94 7.87 0.08 23.08; H95 7.51 -0.12 20.64; H96 5.91 3.36 20.71; H97 4.64 1.75 22.11; H98 6.20 3.36 23.17", "saddle 1": "Si5 1.93 5.54 17.67; Si14 1.92 3.33 16.90; Si17 0.00 6.65 16.89; Si18 3.85 6.66 16.90; H89 1.92 5.54 19.16; Ge91 4.36 3.84 21.66; Ge92 5.97 1.73 21.86; H93 7.43 2.18 21.94; H94 5.59 0.99 23.13; H95 5.77 0.82 20.65; H96 5.52 3.36 20.69; H97 3.65 2.45 21.77; H98 5.21 3.74 22.98", "saddle 2": "Si5 1.94 5.52 17.67; Si14 1.92 3.31 16.91; Si17 0.01 6.65 16.88; Si18 3.85 6.66 16.90; H89 1.02 5.59 19.22; Ge91 2.49 5.19 20.01; Ge92 5.61 2.30 21.60; H93 6.66 2.40 22.69; H94 4.22 2.33 22.21; H95 5.80 1.01 20.82; H96 5.76 3.49 20.65; H97 1.68 4.04 20.65; H98 2.22 6.44 20.89", "the path's end": "Si5 1.92 5.55 17.67; Si14 1.92 3.33 16.89; Si17 0.00 6.65 16.90; Si18 3.84 6.66 16.90; H89 0.70 4.83 20.59; Ge91 1.93 5.54 20.05; Ge92 5.54 2.28 21.62; H93 6.50 2.34 22.80; H94 4.11 2.27 22.13; H95 5.80 1.02 20.81; H96 5.75 3.50 20.73; H97 3.17 4.81 20.56; H98 1.95 6.97 20.59"}, "notes_on_the_results": {"doubts": ["Ge91–Ge92 and Ge91–H96 parted between intermediate 1 and intermediate 2, where no saddle was located, so the saddles given are those of other parts of the step."]}, "run_times": ["relaxations with the learned potential PET-MAD and D3(BJ) (90 atoms): 19 s on 8 vCPUs (AMD EPYC).", "search for the step's paths with the learned potential PET-MAD and D3(BJ) (98 atoms): 2,939 s on 16 vCPUs (AMD EPYC).", "r²SCAN+rVV10 relaxation in our DFT code, with the learned potential PET-MAD choosing the steps, 5 runs (90 to 98 atoms): 46 to 264 s each on 16 vCPUs (AMD EPYC, Intel Xeon).", "r²SCAN+rVV10 single point in our DFT code, with a search for lower electronic states, 11 runs (90 to 98 atoms): 95 to 167 s each on 16 vCPUs (AMD EPYC, Intel Xeon).", "r²SCAN+rVV10 relaxation of a molecule in our DFT code, with the learned potential PET-MAD choosing the steps, 2 runs (5 to 8 atoms): 21 to 26 s each on 8 vCPUs (AMD EPYC).", "r²SCAN+rVV10 single point of a molecule in our DFT code, with a search for lower electronic states, 2 runs (5 to 8 atoms): 20 to 27 s each on 8 vCPUs (AMD EPYC).", "r²SCAN+rVV10 search for saddles and their ends in our DFT code, with the learned potential PET-MAD choosing the steps (98 atoms): 6,100 s on 16 vCPUs (Intel Xeon).", "rev-vdW-DF2 single point of a molecule in our DFT code, with a search for lower electronic states, 2 runs (5 to 8 atoms): 14 to 18 s each on 8 vCPUs (AMD EPYC).", "RPBE single point of a molecule in our DFT code, with a search for lower electronic states, 2 runs (5 to 8 atoms): 6 to 11 s each on 8 vCPUs (AMD EPYC).", "HSE06-D3(BJ) single point of a molecule in our DFT code, with a search for lower electronic states, 2 runs (5 to 8 atoms): 18 to 24 s each on 8 vCPUs (AMD EPYC).", "ωB97M-V single point of a molecule in our DFT code, with a search for lower electronic states, 2 runs (5 to 8 atoms): 39 to 56 s each on 8 vCPUs (AMD EPYC).", "rev-vdW-DF2 single point in our DFT code, with a search for lower electronic states (90 atoms): 67 s on 16 vCPUs (AMD EPYC).", "RPBE single point in our DFT code, with a search for lower electronic states (90 atoms): 50 s on 16 vCPUs (AMD EPYC).", "HSE06-D3(BJ) single point in our DFT code, with a search for lower electronic states (90 atoms): 16 s on one H200.", "ωB97M-V single point in our DFT code, with a search for lower electronic states (90 atoms): 55 s on one H200.", "rev-vdW-DF2 single points on 5 structures in our DFT code, with a search for lower electronic states (98 atoms): 463 s on 16 vCPUs (Intel Xeon).", "RPBE single points on 5 structures in our DFT code, with a search for lower electronic states (98 atoms): 282 s on 16 vCPUs (AMD EPYC).", "HSE06-D3(BJ) single points on 5 structures in our DFT code, with a search for lower electronic states (98 atoms): 94 s on one H200.", "ωB97M-V single points on 5 structures in our DFT code, with a search for lower electronic states (98 atoms): 237 s on one H200.", "r²SCAN+rVV10 force constants by finite differences in our DFT code, 6 runs (90 to 98 atoms): 388 to 1,272 s each on 16 vCPUs (AMD EPYC, Intel Xeon).", "r²SCAN+rVV10 force constants by finite differences in our DFT code, 2 runs (5 to 8 atoms): 90 to 106 s each on 8 vCPUs (AMD EPYC).", "single points of a molecule or a capped cluster in HSE06-D3(BJ), ωB97M-V, r²SCAN+rVV10, in a triple-zeta basis, in our DFT code, 8 runs (5 to 22 atoms): 7 to 24 s each on 8 vCPUs (AMD EPYC).", "CCSD(T) of a molecule or a capped cluster in a triple-zeta basis, with MP2 in a quadruple-zeta one, in our DFT code, 3 runs (5 to 14 atoms): 9 to 63 s each on 8 vCPUs (AMD EPYC).", "CCSD(T) of a molecule or a capped cluster in a triple-zeta basis, with MP2 in a quadruple-zeta one, in our DFT code, 5 runs (17 to 22 atoms): 45 to 263 s each on 16 vCPUs (AMD EPYC, Intel Xeon)."]}